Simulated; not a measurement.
{"formula": "Ba2MgB6O12", "space_group": "R-3", "property": "point defect", "of": {"defect": "O vacancy", "site": ["O", "18f", 0.0534, 0.2153, 0.4113]}, "method": {"name": "HSE06 supercell at one k-point, with the atoms held where r²SCAN left them after a search in PBEsol, and corrected for its size", "program": "VASP 6.6.1, with our DFT code for the band gap and the permittivities, and pydefect 0.10.1 for the correction", "known_error": "Seven anion vacancies' levels were 0.5 eV from measured ones on average."}, "notes": ["Only the nearest neighbours are listed, so longer bonds may be left out.", "The remaining notes are on the crystal's structure and ground state.", "The gap in r²SCAN is typically 20 to 30% too narrow, by our tests."], "caution": "Some of these results are doubtful; see the notes after them.", "values": {"host_band_gap_eV": 7.19, "stable_charges": [2, 0, -1, -2], "transition_levels": [{"charges": "+2/0", "above_valence_band_eV": 3.13, "below_conduction_band_eV": 4.06}, {"charges": "0/-1", "above_valence_band_eV": 5.89, "below_conduction_band_eV": 1.3}, {"charges": "-1/-2", "above_valence_band_eV": 6.48, "below_conduction_band_eV": 0.71}]}, "structure": {"cell": {"a": 7.079, "c": 16.611}, "sites": [["Ba", "6c", 0, 0, 0.2114], ["Mg", "3a", 0, 0, 0], ["B", "18f", 0.0563, 0.2245, 0.5885], ["O", "18f", 0.005, 0.7674, 0.0794], ["O", "18f", 0.0534, 0.2153, 0.4113]], "relaxed_in": "r²SCAN", "starting_structure": "a measured one from the Crystallography Open Database"}, "ground_state": {"method": "r²SCAN", "program": "our DFT code", "energy_above_hull_meV_per_atom": 0, "magnetic_order": "none"}, "notes_on_the_results": {"notes": ["Charges from +2 to −2 were calculated, in a supercell of 84 atoms whose images lie 9.9 Å apart. There, at one mean-value k-point, away from Γ, VASP relaxed 15 defect structures with PBEsol, and then, with r²SCAN, the best at each charge that the defect held. A relaxation stops, often at its first step in the second functional, once it is predicted to gain under 4 meV more in the first or 8 meV in the second, and that gain is counted. One that runs out of steps may have up to 50 meV left. The size correction (after Kumagai and Oba) uses a static permittivity of 6.5 to 7.8 by axis. Of two sites it is on the one that is lowest at a charge of +2, by 0.48 eV in PBEsol. Its other charges were started only there, and on another site its levels may differ.", "VASP then ran HSE06 on five of the defect's structures and on the perfect cell, with the atoms held. Those are the states that were stable in r²SCAN or might become so, and the hybrid hasn't tested any other charge. The valence-band top is the perfect cell's highest level, moved by r²SCAN's step from its k-point to the true top, and the gap of 7.2 eV is HSE06's by our DFT code.", "As the Fermi level rises through the gap, the defect's charge goes from +2 to 0, then −1, then −2. (+2/0) lies 3.13 eV above the valence-band top and 4.06 eV below the conduction-band bottom. It takes more than one electron at once (negative U), and there the charge +1 lies 1.27 eV higher. (0/−1) lies 5.89 eV above the valence-band top and 1.30 eV below the conduction-band bottom. (−1/−2) lies 6.48 eV above the valence-band top and 0.71 eV below the conduction-band bottom.", "Counting from the valence-band top, the study from r²SCAN's energies, in the same gap, has (+2/0) at 3.05 eV; (0/−1) at 5.81 eV; (−1/−2) at 6.46 eV.", "At a charge of +2, one B atom nearby moves 1.2 Å away from the site, and then has 3 O at 1.31 to 1.49 Å, while one other B atom moves 1.2 Å away from the site. At a charge of 0, its 2 nearest B (at first 1.40 Å away) move about 0.25 Å inwards. At a charge of −1, with one unpaired electron and 60% of the atoms' spin on two B and one O, its 2 nearest B (at first 1.40 Å away) move about 0.3 Å inwards. At a charge of −2, its 2 nearest B (at first 1.40 Å away) move by 0.2 to 0.4 Å inwards.", "In the study in r²SCAN, the last electron at a charge of −2 is bound hardly more deeply, if at all, than one that traps itself in the perfect crystal, which gains 1.02 eV with its self-interaction avoided. So it may belong or pass to the host, and that charge may not be stable. HSE06 often makes so wide a gap too narrow, by a few tenths of an eV or, in the widest, by over 2 eV, so levels may lie further from one edge or both than is given, and one just inside the true gap may be missed."]}, "run_times": {"this_property": ["Our DFT code, r²SCAN single point (21 atoms, 50 k-points): 8 s on 4 vCPUs (AMD EPYC).", "Our DFT code, HSE06 single point with band energies (21 atoms, 3×3×3 k-mesh, bands at 2 k-points): 46 s on 16 vCPUs (AMD EPYC).", "Our DFT code, r²SCAN single point with band energies (21 atoms, 80 k-points, bands at 4 k-points): 15 s on 4 vCPUs (AMD EPYC).", "Our DFT code, r²SCAN DFPT Γ-point phonons, permittivity and Born charges with their ground state (21 atoms, 50 k-points, further k-points of its own for the field's response): 28 s on 16 vCPUs (AMD EPYC).", "pydefect, finite-size charge corrections, 19 runs: 2 to 3 s each on 4 vCPUs, summing to 46 s.", "Its runs, timed or not, include those on the perfect crystal, and the semilocal search for the defect's structures."]}}